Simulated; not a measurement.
{"formula": "MgRhSi3", "space_group": "Imm2", "property": "orbital make-up of the electronic states", "method": {"name": "r²SCAN, with Löwdin's projections of the states", "program": "our DFT code", "known_error": "In our tests on 61 crystals, our DFT code and VASP agreed within 0.05 eV on a centre and 1 point on a share nine times in ten, but another choice of orbitals often changes a share by 10 to 60% of itself, and typically moves a centre by 0.1 eV, or by 0.3 for an early metal's d and 0.7 for a metal's p."}, "notes": ["Our DFT code projects the states on free atoms' orbitals, made orthogonal by Löwdin's method, and our own script averages over energy, so counts and shares are approximate.", "A shell's centre is the mean energy of the middle 80% of its filled states, over all its element's atoms, and its marks are the means around their 10% and 90% points. Its count includes its share of the bonds, so a formally empty shell has one too.", "Energies are from the Fermi level, and states are counted down to −12 eV, or −17 for Si 3p. A shell may have gaps between its marks, so its centre is a mean and needn't be a level. Weight in a distant band can pull a mark far out, and the centre too.", "Densities of states are of both spins, and are converged to about 5%, except beside narrow peaks and in dips. Those at the Fermi level are averaged over about 0.1 eV, so beside a steep edge they take in its tail.", "The rest of the states lies in shells that aren't named, such as most elements' outer s, or in no orbital, as between the atoms. Most metals' empty p shells aren't projected on, so their neighbours' counts and shares take in part of that weight."], "structure": {"cell": {"a": 3.596, "b": 4.042, "c": 10.801}, "sites": [["Mg", "2a", 0, 0, 0], ["Rh", "2a", 0, 0, 0.4061], ["Si", "2a", 0, 0, 0.627], ["Si", "2b", 0, 0.5, 0.2824], ["Si", "2b", 0, 0.5, 0.7638]], "relaxed_in": "r²SCAN", "starting_structure": "a calculated one from the Alexandria database"}, "values": {"filled_shells": {"Rh 4d": {"electrons_per_atom": 8.6, "centre_eV": -3.69, "lower_mark_eV": -5.9, "upper_mark_eV": -1.5}, "Si 3p": {"electrons_per_atom": 2.9, "centre_eV": -4.7, "lower_mark_eV": -9.8, "upper_mark_eV": -1.2}}, "states_at_the_fermi_level_per_eV_per_atom": 0.23, "mean_states_per_eV_per_atom_in_ranges_from_the_fermi_level": {"−1.5 to 0 eV": 0.34, "−0.3 to 0 eV": 0.27, "0 to 0.3 eV": 0.2, "0 to 1.5 eV": 0.29}, "shares_at_the_fermi_level_percent": {"Si 3p": 47, "Rh 4d": 23, "the rest": 31}, "states_at_the_fermi_level_per_eV_per_atom_of_its_element": {"Rh 4d": 0.26, "Si 3p": 0.18}}, "ground_state": {"method": "r²SCAN", "program": "our DFT code", "energy_above_hull_meV_per_atom": 120, "magnetic_order": "none"}, "notes_on_the_results": {"notes": ["Within 1.5 eV of the Fermi level the density of states, per eV and atom and averaged over about 0.1 eV, is highest (0.42) at −1.15 eV. Within 1.5 eV of the Fermi level it is lowest (0.19) at +0.25 eV."]}, "run_times": {"this_property": ["Our DFT code, r²SCAN single point with density of states (5 atoms, 10×10×10 k-mesh, 19×19×19 k-mesh for the density of states): 22 s on 16 vCPUs (Intel Xeon)."]}}